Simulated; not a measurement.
{"formula": "Cd4Te3Se", "space_group": "P-43m", "property": "point defect", "of": {"defect": "In on Cd's site"}, "method": {"name": "HSE06 supercell at one k-point, with the atoms held where r²SCAN+rVV10 left them after a search in PBEsol, and corrected for its size", "program": "VASP 6.6.1, with our DFT code for the band gap and the permittivities, and pydefect 0.10.1 for the correction", "known_error": "Twenty donors' levels were 0.13 eV from measured ones on average, but the eight deeper than 0.1 eV were 0.3 off and the worst 1.2."}, "notes": ["Charges from +1 to −1 were calculated, in a supercell of 48 atoms whose images lie 11.1 Å apart. There, at one mean-value k-point, away from Γ, VASP relaxed ten defect structures with PBEsol, and then, with r²SCAN+rVV10, the best at each charge that the defect held. A relaxation stops, often at its first step in the second functional, once it is predicted to gain under 4 meV more in the first or 8 meV in the second, and that gain is counted. One that runs out of steps may have up to 50 meV left. The size correction (after Kumagai and Oba) uses a static permittivity of 10.5.", "A DX centre isn't ruled out, since the search has missed that deep state of charge −1 in other such donors. Only the nearest neighbours are listed, so longer bonds may be left out.", "A shallow level's depth isn't the hybrid's own, since the model takes its mass and permittivity from the study in r²SCAN.", "The remaining notes are on the crystal's structure and ground state.", "Without spin–orbit coupling, a narrow gap in r²SCAN+rVV10 of a compound of Sb, Te, Hg or Tl can be too wide as well as too narrow.", "With spin–orbit coupling a gap in r²SCAN+rVV10 is usually too narrow, so it needn't be nearer the real one than the gap without."], "caution": "Some of these results are doubtful; see the notes after them.", "structure": {"cell": {"a": 6.414}, "sites": [["Cd", "4e", 0.2409, 0.2409, 0.2409], ["Te", "3c", 0, 0.5, 0.5], ["Se", "1a", 0, 0, 0]], "relaxed_in": "r²SCAN+rVV10", "starting_structure": "an ordered model of a disordered alloy, made by putting other elements into a structure from the Materials Project or the Crystallography Open Database and relaxing it with the learned potential PET-OMat"}, "values": {"host_band_gap_eV": 1.44, "stable_charges": [1, 0], "transition_levels": [{"charges": "+1/0", "above_valence_band_eV": 1.43, "below_conduction_band_eV": 0.01, "kind": "shallow donor"}]}, "ground_state": {"method": "r²SCAN+rVV10", "program": "our DFT code", "energy_above_hull_meV_per_atom": 11, "magnetic_order": "none"}, "notes_on_the_results": {"notes": ["VASP then ran HSE06 on two of the defect's structures and on the perfect cell, with the atoms held. Those are the states that were stable in r²SCAN or might become so, and the hybrid hasn't tested any other charge. The valence-band top is the perfect cell's highest level, moved by r²SCAN's step from its k-point to the true top, and the gap of 1.4 eV is HSE06's by our DFT code. These values leave out spin–orbit coupling, which narrows the ground state's gap by 0.23 eV.", "As the Fermi level rises through the gap, the defect's charge goes from +1 to 0. (+1/0) is shallow: no deeper state of its electron was found, and a hydrogen-like model with a calculated band mass of 0.11 free-electron masses binds it by roughly 0.013 eV. No negative state was found to be stable in the gap.", "Counting from the valence-band top, the study from r²SCAN+rVV10's energies, in the same gap, has (+1/0) shallow, about 0.013 eV from the conduction-band bottom by a hydrogen-like model.", "At a charge of +1, it has 1 Se at 2.64 Å and 3 Te at 2.79 Å, where Cd had 1 Se at 2.68 Å and 3 Te at 2.81 Å.", "Another form of this crystal is 3 meV per atom lower, so this one may be unstable to a distortion that this supercell can't hold."]}, "run_times": {"this_property": ["Our DFT code, r²SCAN single point, 2 runs (8 atoms): 7 s (32 k-points) and 11 s (128 k-points) on 4 vCPUs (AMD EPYC).", "Our DFT code, r²SCAN single point with band energies, 3 runs (8 atoms): from 4 s (32 k-points, bands at 2 k-points) to 10 s (5×5×5 k-mesh, bands at 4 k-points) on 4 vCPUs (AMD EPYC), summing to 21 s.", "Our DFT code, HSE06 single point (8 atoms, 54 k-points): 25 s on 16 vCPUs (AMD EPYC).", "Our DFT code, r²SCAN DFPT Γ-point phonons, permittivity and Born charges with their ground state (8 atoms, 5×5×5 k-mesh, 7×7×7 k-mesh for the density and further k-points of its own for the field's response): 68 s on 16 vCPUs (AMD EPYC).", "pydefect, finite-size charge corrections, 16 runs: 1 to 2 s each on 4 vCPUs (AMD EPYC), summing to 31 s.", "Its runs, timed or not, include those on the perfect crystal, and the semilocal search for the defect's structures."]}}